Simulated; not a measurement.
{"formula": "HfNbSb", "space_group": "Pnma", "property": "orbital make-up of the electronic states", "method": {"name": "r²SCAN, with Löwdin's projections of the states", "program": "our DFT code", "known_error": "In our tests on 61 crystals, our DFT code and VASP agreed within 0.05 eV on a centre and 1 point on a share nine times in ten, but another choice of orbitals often changes a share by 10 to 60% of itself, and typically moves a centre by 0.1 eV, or by 0.3 for an early metal's d and 0.7 for a metal's p."}, "notes": ["Our DFT code projects the states on free atoms' orbitals, made orthogonal by Löwdin's method, and our own script averages over energy, so counts and shares are approximate.", "A shell's centre is the mean energy of the middle 80% of its filled states, over all its element's atoms, and its marks are the means around their 10% and 90% points. Its count includes its share of the bonds, so a formally empty shell has one too.", "Energies are from the Fermi level, and states are counted down to −17 eV. A shell may have gaps between its marks, so its centre is a mean and needn't be a level. Weight in a distant band can pull a mark far out, and the centre too.", "Densities of states are of both spins, and are converged to about 5%, except beside narrow peaks and in dips. Those at the Fermi level are averaged over about 0.1 eV, so beside a steep edge they take in its tail.", "The rest of the states lies in shells that aren't named, such as most elements' outer s, or in no orbital, as between the atoms. Most metals' empty p shells aren't projected on, so their neighbours' counts and shares take in part of that weight.", "These states are calculated without spin–orbit coupling, which would split Hf 5d and Sb 5p."], "values": {"filled_shells": {"Hf 5d": {"electrons_per_atom": 3.2, "centre_eV": -2.57, "lower_mark_eV": -6.8, "upper_mark_eV": -0.7}, "Nb 4d": {"electrons_per_atom": 4.5, "centre_eV": -2.36, "lower_mark_eV": -5.6, "upper_mark_eV": -0.9}, "Sb 5s": {"electrons_per_atom": 1.4, "centre_eV": -11.03, "lower_mark_eV": -11.8, "upper_mark_eV": -8.8}, "Sb 5p": {"electrons_per_atom": 3.5, "centre_eV": -4.5, "lower_mark_eV": -6.2, "upper_mark_eV": -2.5}}, "states_at_the_fermi_level_per_eV_per_atom": 0.45, "mean_states_per_eV_per_atom_in_ranges_from_the_fermi_level": {"−1.5 to 0 eV": 0.46, "−0.3 to 0 eV": 0.39, "0 to 0.3 eV": 0.46, "0 to 1.5 eV": 0.7}, "shares_at_the_fermi_level_percent": {"Nb 4d": 44, "Hf 5d": 43, "Sb 5p": 6, "Sb 5s": 1, "the rest": 6}, "states_at_the_fermi_level_per_eV_per_atom_of_its_element": {"Hf 5d": 0.58, "Nb 4d": 0.6, "Sb 5s": 0.012, "Sb 5p": 0.08}}, "structure": {"cell": {"a": 7.328, "b": 3.764, "c": 8.945}, "sites": [["Hf", "4c", 0.0586, 0.25, 0.1667], ["Nb", "4c", 0.1285, 0.25, 0.5624], ["Sb", "4c", 0.2425, 0.25, 0.8612]], "relaxed_in": "r²SCAN", "starting_structure": "a calculated one from the Alexandria database"}, "ground_state": {"method": "r²SCAN", "program": "our DFT code", "energy_above_hull_meV_per_atom": 0, "magnetic_order": "none"}, "notes_on_the_results": {"notes": ["Within 1.5 eV of the Fermi level the density of states, per eV and atom and averaged over about 0.1 eV, is highest (1.25) at the lower end of that range. Within 1.5 eV of the Fermi level it is lowest (0.22) at −0.45 eV."]}, "run_times": {"this_property": ["Our DFT code, r²SCAN single point with density of states (12 atoms, 200 k-points, 1,296-point k-mesh for the density of states): 52 s on 16 vCPUs (AMD EPYC)."]}}